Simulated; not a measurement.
{"formula": "Ca2PN3", "space_group": "Cmce", "property": "surface energy and band edges", "of": {"face": "(0 1 0)", "termination": "Ca, with N at 0.38 Å beneath it as cut"}, "method": {"name": "r²SCAN on a slab, with HSE06 for the band edges that are marked so", "program": "dft", "known_error": "In our tests on ten faces, ionisation energies were on average 0.4 eV off in HSE06 and 0.8 in r²SCAN, and up to 1.1 and 1.7 too low (MgO), and seven faces' affinities 0.3 and 0.4 eV off on average, and up to 0.9 and 1.2; the surface energy is untested."}, "notes": ["Those differ slightly, which adds to the error of any difference between the runs, and can by itself fail a check.", "The band edges are the crystal's own, and leave out the face's states in the gap.", "The cut breaks 13.7 Ca–N (2.42 to 2.45 Å) bonds per nm², for the two new faces together.", "The slab is bare and stoichiometric. A learned potential (PET-OMat) chose its cut and starting positions, from which r²SCAN relaxed it, with its middle held. A reconstruction may have been missed.", "The remaining notes are on the crystal's structure and ground state.", "The gap in r²SCAN is typically 20 to 30% too narrow, by our tests."], "values": {"surface_energy_J_per_m2": 0.89, "ionisation_energy_eV": 2.4, "electron_affinity_eV": -0.69, "ionisation_energy_hse06_eV": 2.82, "electron_affinity_hse06_eV": -1.08, "filled_surface_states_above_valence_top_eV": 0.1, "tensile_surface_stress_averaged_over_directions_N_per_m": 1.7, "outer_atoms_move_out_from_slab_middle_A": {"Ca": -0.16}}, "structure": {"cell": {"a": 5.188, "b": 10.301, "c": 11.251}, "sites": [["Ca", "8f", 0, 0.0524, 0.1424], ["Ca", "8f", 0, 0.1377, 0.5741], ["P", "8f", 0, 0.2445, 0.3349], ["N", "8e", 0.25, 0.2887, 0.25], ["N", "8f", 0, 0.0888, 0.3597], ["N", "8f", 0, 0.1603, 0.9496]], "relaxed_in": "r²SCAN", "starting_structure": "a calculated one from the Materials Project", "slab": {"atoms": 72, "thickness_A": 15.5, "surface_cell": {"a": 5.19, "b": 11.25, "gamma": 90.0}}}, "ground_state": {"method": "r²SCAN", "program": "dft", "energy_above_hull_meV_per_atom": 0, "magnetic_order": "none"}, "notes_on_the_results": {"notes": ["The slab's lowest empty level lies 1.4 eV below the crystal's conduction band. It isn't counted as a state of the face, since it is bound by under 0.7 eV, if at all, and so probably spreads into the vacuum."]}, "run_times": {"this_property": ["The learned potential PET-OMat, first guess at the structure, which DFT may not use (24 atoms): 8 s on 4 vCPUs (Intel Xeon).", "The learned potential PET-OMat, screening and relaxations of candidate slabs, 3 runs (at most 128 atoms): from 46 s (1 face) to 6.9 min (14 faces) on 16 vCPUs (Intel Xeon), summing to 8.9 min.", "r²SCAN relaxation in a fixed cell (48 atoms, 8 k-points, cell with vacuum, 6 steps): 67 s on 4 vCPUs (Intel Xeon 6975P-C).", "r²SCAN relaxation in a fixed cell, 5 runs (cell with vacuum): from 9 s (24 atoms, 16 k-points, 5 steps) to 95 s (120 atoms, 8 k-points, 6 steps) on 16 vCPUs (AMD EPYC), summing to 3.6 min.", "r²SCAN single point, 7 runs: from 7 s (24 atoms, 48 k-points) to 42 s (48 atoms, 8 k-points, cell with vacuum) on 4 vCPUs, summing to 2.2 min.", "r²SCAN single point, 5 runs (cell with vacuum): from 9 s (72 atoms, 3 k-points) to 68 s (120 atoms, 8 k-points) on 16 vCPUs (AMD EPYC), summing to 2.4 min.", "r²SCAN single point with band energies, 3 runs (cell with vacuum): from 37 s (48 atoms, 16 k-points, bands at 24 k-points) to 2.5 min (120 atoms, 8 k-points, bands at 18 k-points) on 16 vCPUs (AMD EPYC), summing to 4.2 min.", "r²SCAN single point with band energies (24 atoms, 24 k-points, bands at 1 k-point): 8 s on 4 vCPUs (AMD EPYC).", "HSE06 single point (24 atoms, 24 k-points): 17 s on 16 vCPUs (AMD EPYC).", "HSE06 single point, 3 runs (cell with vacuum): from 84 s (24 atoms, 9 k-points) to 29 min (72 atoms, 3 k-points) on 16 vCPUs (AMD EPYC), summing to 39 min.", "Together these used 16 vCPU-hours.", "These runs were for 3 cuts of its faces together."]}}